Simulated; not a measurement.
{"formula": "YNi4Si", "space_group": "Cmmm", "property": "optical response and colour of a metal", "method": {"name": "r²SCAN", "program": "dft", "known_error": "In our tests on 21 metals, its reflectance near 633 nm missed the measured one by 4 percentage points in the median, but by 19 to 28 in copper, TiN and AuAl₂, and in an earlier test by 38 in VN."}, "notes": ["The spectrum is that of independent particles, without local fields or spin–orbit coupling. The free electrons' damping isn't calculated, but taken as 0.1 eV. The transitions between bands are smeared by 0.1 eV, and their lifetimes, which would smooth peaks and dips, are left out.", "A reflectance is a flat surface's at normal incidence, and the colour is that of its mirror reflection in daylight. They and ε are means over polarisations. The film is free-standing and has that mean ε, and the sunlight is AM1.5G. The sphere is far smaller than the wavelength, and a value for a range is a mean over photon energy.", "The lowest plasmon is taken as the first energy at which ε₁ rises through zero with an ε₂ under 2, or under 5 if that zero is sharp. The strongest peak of energy loss can lie far higher. Over 8 eV ε₁ often grazes zero, so the plasmon can be many eV wide, and another zero could have counted. Its energy hasn't been tested against measurement."], "values": {"unscreened_plasma_energy_of_free_electrons_eV": 4.4, "least_unscreened_plasma_energy_over_polarisations_eV": 3.84, "polarisation_of_plasmon_and_onset": "along b", "lowest_plasmon_eV": 16.47, "interband_onset_eV": null, "reflectance_percent": {"450 nm": 53, "550 nm": 60, "633 nm": 63, "650 nm": 64}, "permittivity_at_633_nm": {"ε1": -7.4, "ε2": 17}, "interband_ε2": {"0.5 eV": 99, "0.75 eV": 63, "1 eV": 42, "1.25 eV": 33, "1.5 eV": 24, "2 eV": 16, "3 eV": 9.0, "5 eV": 5.9}, "plasmonic_quality_−ε1/ε2_at_633_nm": 0.44, "colour_CIELAB": {"L*": 82, "a*": 0, "b*": 7, "C*": 7}, "sunlight_absorbed_by_an_opaque_piece_percent": 34, "daylight_through_a_10_nm_film_percent": 28, "width_of_hyperbolic_range_eV": 0.0, "absorption_of_a_small_sphere_in_water_um2_per_um3": {"400 to 700 nm": 22, "700 to 1350 nm": 4.3}, "mean_interband_ε2_from_800_to_2500_nm": 48}, "structure": {"cell": {"a": 5.028, "b": 8.115, "c": 3.912}, "sites": [["Y", "2a", 0, 0, 0], ["Ni", "4f", 0.25, 0.25, 0.5], ["Ni", "4i", 0, 0.3416, 0], ["Si", "2c", 0.5, 0, 0.5]], "relaxed_in": "r²SCAN", "starting_structure": "a calculated one from the Materials Project"}, "ground_state": {"method": "r²SCAN", "program": "dft", "energy_above_hull_meV_per_atom": 0, "magnetic_order": "none"}, "notes_on_the_results": {"notes": ["The free electrons' plasma energy is 4.40 eV (3.8 along a, 5.0 along b and 4.3 along c). The plasmon is given for light polarised along b, where the crystal conducts best. With the transitions between bands, the lowest plasmon lies at 16.47 eV, where that polarisation's ε₁ rises through zero and ε₂, with the free electrons' part, is 0.88.", "For light polarised along b, the ε₂ of the transitions between bands is already over 1 at 0.3 eV, the lowest energy that is looked at, so no onset is given. A clear window, in which it stays under 1 just above the plasmon, is looked for only where the plasmon lies under 5 eV.", "At 633 nm, depending on the polarisation, it reflects 65% along a, 58% along b and 65% along c, a contrast of 7 points.", "The absorption of a small sphere of it in water has no strong, clear peak between 0.5 and 5 eV, but rises to 70 μm² per μm³ by 5 eV. The sphere's plasmon needs ε₁ near −3.5 and a small ε₂.", "From 4.55 eV to 8 eV, the highest that is looked at, ε₁ is negative for one polarisation and positive for another, and that is the widest of several such stretches. But to count as hyperbolic it has to be larger in size than ε₂ in both, and no such range is 0.05 eV wide. Within that stretch it comes nearest at 7.20 eV, where ε is 1.3 + 4.9i along a, −1.3 + 4.5i along b and 1.2 + 4.1i along c."]}, "run_times": {"this_property": ["r²SCAN single point with independent-particle optics (6 atoms, 756 k-points, 51 empty bands): 3.5 min on 4 vCPUs (AMD EPYC)."]}}